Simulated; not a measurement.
{"film": "amorphous Ga₂O₃", "defect": "an oxygen vacancy", "method": "Plane-wave PAW DFT in VASP 6.6.1, with the potentials In_d, Ga_d_GW, Zn, O and H, at 450 eV, in a periodic amorphous cell of about 72 metal atoms, made self-consistent at the one k-point (¼, ¼, ¼). Each run begins with a rough one in PBEsol, which in a charged cell gives a BRMIX warning, as it starts from neutral atoms. Every run is a single point at a structure that r²SCAN relaxed in our DFT code, in a cell that a learned potential had quenched. A defect's structure is a minimum from a search about one site. It needn't be the lowest there, nor its charge the stable one. The cell has one defect for about 100 O, and a uniform background cancels any charge. Its O are matched to the perfect film's by the least movement, which also names any vacant site, and a distance from the defect is from the nearest of that site and its H. r²SCAN and LAK are meta-GGAs, and HSE06 is a screened hybrid. A shift is a core electron's binding energy, as XPS sees it, less its element's mean in the perfect cell. An initial-state shift has no hole, and is that of the depth of r²SCAN's 1s level, for the metals too. A shift with the hole comes from the cost in total energy of taking an electron from one atom's O 1s, In 3d, Ga 2p or Zn 2p shell and out of the cell, while the valence electrons relax, without spin, and the atoms and the other core electrons are held. That cost less the 1s level's depth is set against its mean over eight O, or two atoms of that metal, drawn at random from the perfect cell, and the difference is added to the initial-state shift. A defect's cell is aligned with the perfect one on the levels of the half of the atoms that lie furthest from the defect. The atoms described are any hydroxyl's O, the nearest metal to any H on metal and, where electrons are trapped, the nearby metal or pair of metals whose spheres gain most s electrons in r²SCAN. Beside an H, those must also match the metals that hold the electrons in our DFT code. If that leaves no O or no metal, the most changed one is added, which is that within 4 Å whose 1s level the defect moves most, up or down. In, Ga and Zn count as bonded to O within 2.65, 2.35 and 2.5 Å, and to H within 2.45, 2.2 and 2.25, and H to O within 1.3.", "film's_making": "The film is modelled by 8 cubic, periodic and stoichiometric cells of 180 atoms, with no surface and no hydrogen of their own. A learned potential cooled each from a melt, at 10 K/ps from 1,900 to 700 K, at no pressure. r²SCAN relaxed the cells to zero pressure, though a cube keeps a shear stress of about 1 GPa, and aged them: it put a vacancy (neutral, and +2) or a proton at each O, or a hydride beside each metal atom, relaxed, undid that and relaxed again, and kept any form that was over 0.04 eV lower with no O–O or metal–metal bond. A wider search can still find lower ones. A sputtered or ALD film isn't made so, and its structure may differ.", "known_errors": "An initial-state shift can have the wrong sign beside a defect: in our first 450 or so defects, r²SCAN's hole added 0.4 to 1.0 eV at a hydroxyl, and took 0.3 to 1.0 eV from a metal with trapped electrons, 0.2 ± 0.1 from a hydride's metal and 0.1 ± 0.2 from an O beside a vacancy. Beside a charged defect that was alone, with no free carriers, the shifts would be roughly 0.2 eV higher for each positive charge and lower for each negative one, which can be 100% of them, and that isn't added. The few drawn atoms leave the zero of the shifts with a hole unsure by about 0.04 eV, or 8% of a shift of 0.5 eV. In five defects' cells, a cutoff of 600 eV or four k-points moved r²SCAN's shifts by at most 0.01 eV, or 2% of their mean size. Between gases, such shifts were within about 5% of those of PySCF with all electrons, though each metal had only two or three gases. No larger cell was tried, and no second code has repeated a film.", "lab_check": "Against hydroxyls' measured O 1s shifts in eight crystalline hydroxides and oxyhydroxides, r²SCAN's were 14% (0.16 eV) off on average, mostly too small, which passes our bar of 25%. LAK's and HSE06's were 12% off. In amorphous InGaZnO₄, ZnGa₂O₄ and ZnAl₂O₄, seven separations of O 1s from a metal's line, less the same in that metal's own oxide, were 92% (0.23 eV) off in r²SCAN, which misses that bar, though the sources themselves scatter by 0.1 to 0.3 eV. The shifts of metal–metal bonds in GaSe and InSe had the right sign and were 33% too small, but are too few for a test. No shift at a vacancy or a hydride was checked.", "series": "XPS shifts: oxygen vacancies in amorphous Ga₂O₃", "cell": {"name": "cell 4, site 104, from a later search", "atoms_with_no_defect": "Ga72 O108", "side_Å": 12.82, "film's_density_g/cm³": 5.26}, "charge": "+2", "metals_about_the_vacant_site_in_the_perfect_film": "Ga3", "atoms_within_4_Å_of_the_defect_or_described_below,_by_their_numbers_in_this_cell,_xyz_in_Å": "the vacant site: 0.00 0.00 0.00; O 175: 0.41 -1.66 -0.35; Ga 11: 0.24 -0.40 -1.69; O 101: -0.47 1.22 -1.43; Ga 68: -0.34 -1.56 1.43; Ga 36: -0.02 2.42 -0.04; O 157: 1.65 1.75 0.49; O 139: 1.14 -0.69 2.29; O 167: -2.01 -1.86 0.31; Ga 45: 2.38 0.30 1.40; O 112: -1.84 2.16 0.65; O 131: 2.83 -0.78 -0.05; O 114: -0.83 -1.60 -2.65; Ga 37: -1.34 -2.73 -1.20; O 81: 1.64 -0.41 -2.87; Ga 15: 2.29 -2.36 -0.89; O 103: -1.33 -1.12 3.05; O 161: -0.22 -3.32 1.99; Ga 50: -1.03 2.26 -2.99", "about_this_form": ["This form is a minimum in r²SCAN, but not in HSE06. Relaxing it in HSE06 in our DFT code led to another structure, with a move of 0.8 Å and a formation energy about 0.1 eV lower. All values here, HSE06's included, are at r²SCAN's structure.", "The perfect film here is a lower form of the cell, to which the search for this defect led, though the drawn atoms are the first form's.", "The film doesn't go back once this defect is undone, so its changes include a lasting rearrangement."], "atoms": [{"line": "O 1s of atom 114", "is": "the most changed O within 4 Å", "neighbours_(and_how_many_O_each_metal_has)": "Ga at 1.83 Å (4 O), Ga at 1.87 Å (4 O), Ga at 1.91 Å (5 O)", "from_the_defect_Å": 3.2, "in_the_perfect_film": "Ga at 1.82 Å (5 O), Ga at 1.91 Å (5 O), Ga at 2.20 Å (6 O)", "moved_from_there_Å": 0.58, "initial-state_shift_in_r²SCAN_eV": 0.53, "of_which_the_change_from_the_perfect_film_eV": 0.98, "shift_with_the_hole_eV": {"r²SCAN": 0.62, "LAK": 0.64, "HSE06": 0.64}}, {"line": "Ga 2p of atom 37", "is": "the most changed metal within 4 Å", "neighbours": "O at 1.86, 1.87, 1.90, 1.91 and 2.22 Å; nearest metal Ga at 2.86 Å", "from_the_defect_Å": 3.27, "in_the_perfect_film": "O at 1.91, 1.91, 1.91, 1.94 and 2.00 Å; nearest metal Ga at 3.14 Å", "moved_from_there_Å": 0.27, "initial-state_shift_in_r²SCAN_eV": 0.35, "of_which_the_change_from_the_perfect_film_eV": 0.49, "shift_with_the_hole_eV": {"r²SCAN": 0.38, "LAK": 0.38, "HSE06": 0.39}}], "other_atoms_within_4_Å": {"columns": "the atom (and its neighbours), its distance from the defect in Å, its initial-state shift in r²SCAN, and the change in that from the perfect film, in eV", "rows": ["O 175 (Ga4, was Ga3) 1.74 0.46 0.39", "Ga 11 (4 O) 1.75 0.17 0.27", "O 101 (Ga3) 1.93 0.20 0.16", "Ga 68 (5 O) 2.14 0.15 0.12", "Ga 36 (5 O) 2.42 0.24 0.03", "O 157 (Ga3) 2.45 0.02 0.01", "O 139 (Ga3) 2.65 0.03 0.41", "O 167 (Ga3) 2.75 0.37 0.45", "Ga 45 (5 O) 2.77 -0.01 0.20", "O 112 (Ga3) 2.91 -0.04 -0.03", "O 131 (Ga3) 2.94 -0.38 0.10", "O 81 (Ga3) 3.33 0.32 0.30", "Ga 15 (5 O, was 4 O) 3.41 -0.24 -0.30", "O 103 (Ga3) 3.50 0.02 0.02", "O 161 (Ga3) 3.88 0.04 0.25", "Ga 50 (5 O) 3.88 -0.10 -0.16"]}, "initial-state_shifts_in_r²SCAN_of_the_cell's_107_O": {"mean_change_from_the_perfect_film_of_the_11_within_4_Å_eV": 0.28, "greatest_eV": {"here": 0.92, "at_the_same_sites_in_the_perfect_film": 0.9}, "number_over_+0.8_eV": {"here": 2, "at_the_same_sites_in_the_perfect_film": 4}}, "rough_addition_to_the_shifts_beside_the_defect_if_it_were_alone,_with_no_background_or_free_carriers,_as_a_point_charge_in_the_film's_calculated_static_permittivity_eV": 0.47, "mean_seconds_for_one_hole_on_16_vCPUs,_with_the_last_two_starting_from_r²SCAN's_orbitals": {"the start in PBEsol": 209, "r²SCAN": 258, "LAK": 277, "HSE06": 2175}, "run_times": ["r²SCAN ground state, with core levels and field gradients, in VASP, 2 runs (179 to 180 atoms): 556 to 612 s each on 16 vCPUs (AMD EPYC).", "single points with a core hole in r²SCAN, then LAK, then HSE06, in VASP, 2 runs (179 atoms): 2,701 to 3,140 s each on 16 vCPUs (AMD EPYC).", "LAK ground state, with core levels and field gradients, in VASP (179 atoms): 444 s on 16 vCPUs (AMD EPYC).", "HSE06 ground state, with core levels and field gradients, in VASP (179 atoms): 3,655 s on 16 vCPUs (AMD EPYC)."]}